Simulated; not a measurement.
{"formula": "HfTiMoZn", "space_group": "P4mm", "property": "electric field gradients and quadrupole couplings", "method": {"name": "r²SCAN", "program": "dft", "known_error": "In our tests on 74 crystals, 83 quadrupole couplings of various elements lay typically 10% from the measured ones, and within 25% four times in five, though small ones can be far off."}, "notes": ["The gradients are for atoms at rest. Vzz is the tensor's principal value of largest size. A coupling is the size of eQVzz/h, for the isotope's tabulated quadrupole moment Q (Stone, IAEA, INDC(NDS)-0833, 2021).", "Spin–orbit coupling is left out, which can move the gradients at and beside Hf. In our tests it moved some heavy elements' by next to nothing, and Bi's in Bi₂Se₃ by over half."], "caution": "Some of these results are doubtful; see the notes after them.", "structure": {"cell": {"a": 3.29, "c": 6.266}, "sites": [["Hf", "1a", 0, 0, 0], ["Ti", "1a", 0, 0, 0.4784], ["Mo", "1b", 0.5, 0.5, 0.2551], ["Zn", "1b", 0.5, 0.5, 0.7224]], "relaxed_in": "r²SCAN", "starting_structure": "a calculated one from the Alexandria database"}, "values": {"sites": {"Hf": {"Vzz_1e21_V_per_m2": 5.36, "asymmetry": 0.0, "isotope": "177Hf", "quadrupole_coupling_size_MHz": 437, "highest_NQR_line_MHz": 93.6}, "Ti": {"Vzz_1e21_V_per_m2": 1.36, "asymmetry": 0.0, "isotope": "49Ti", "quadrupole_coupling_size_MHz": 8.13, "highest_NQR_line_MHz": 1.74}, "Mo": {"Vzz_1e21_V_per_m2": 9.42, "asymmetry": 0.0, "isotope": "95Mo", "quadrupole_coupling_size_MHz": 5.01, "highest_NQR_line_MHz": 1.5}, "Zn": {"Vzz_1e21_V_per_m2": -2.61, "asymmetry": 0.0, "Vzz_axis": "along c (towards a neighbouring Mo)", "isotope": "67Zn", "quadrupole_coupling_size_MHz": 7.71, "highest_NQR_line_MHz": 2.31}}}, "ground_state": {"method": "r²SCAN", "program": "dft", "energy_above_hull_meV_per_atom": 14, "magnetic_order": "none"}, "notes_on_the_results": {"notes": ["At Hf, Ti and Mo, a coarser mesh of k-points may change the gradient by up to a quarter, or by 0.04 × 10²¹ V/m² where it is small."]}, "run_times": {"this_property": ["r²SCAN single point with electric field gradients (4 atoms, 14,976 k-points): 28 s on 16 vCPUs (AMD EPYC).", "r²SCAN single point with electric field gradients (4 atoms, 5,776 k-points): 39 s on 4 vCPUs (AMD EPYC).", "Together these used 10 vCPU-minutes."]}}